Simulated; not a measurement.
{"material": "amorphous Ga₁₄Se₆₄Te₂₂", "nominal_atomic_percent": {"Ga": 14.0, "Se": 64.0, "Te": 22.0}, "how_its_cells_were_made": "A learned potential (a NEP) cooled 6 melts of about 100 atoms (starting temperature 1200 K) at 0.7 K/ps, under 0.3 GPa, and another, PET-MAD, annealed them. VASP, in r²SCAN+rVV10 without spin, then relaxed each glass's atoms and volume at 0 K. The melts were cooled under a load, which was chosen to bring six trial glasses near their measured densities. So fast a quench leaves more disorder than a real glass has, and the composition may really crystallise or unmix.", "cell": "Number 3 of 6. One cell's values scatter about the glass's.", "atoms_in_the_cell": {"Ga": 14, "Se": 64, "Te": 22}, "structure": {"method": "A learned potential's quench, last relaxed in r²SCAN+rVV10 by our DFT code.", "cubic_cell_side_angstrom": 14.557, "positions_angstrom": {"Ga": [[7.29, 5.75, 13.88], [10.43, 4.4, 0.33], [8.74, 10.47, 1.24], [14.13, 6.01, 12.31], [10.74, 3.94, 3.91], [7.15, 3.94, 2.64], [12.12, 11.26, 0.11], [8.3, 13.09, 3.95], [9.28, 6.91, 2.48], [5.31, 11.28, 2.66], [5.56, 0.85, 3.06], [7.02, 13.41, 0.25], [7.83, 9.51, 4.89], [4.36, 3.43, 5.0]], "Se": [[9.37, 3.03, 2.1], [7.5, 7.98, 12.96], [6.42, 9.88, 1.08], [12.97, 12.82, 13.05], [2.52, 3.57, 11.17], [10.16, 10.16, 13.91], [1.75, 3.6, 2.47], [2.72, 1.11, 10.72], [11.81, 1.99, 12.59], [5.46, 2.69, 1.55], [3.17, 3.9, 7.1], [1.04, 10.75, 14.21], [8.38, 7.59, 10.86], [2.76, 11.79, 8.44], [5.4, 4.61, 12.88], [6.89, 11.65, 13.14], [0.71, 7.4, 3.35], [3.44, 5.02, 3.37], [12.92, 4.54, 3.03], [4.07, 9.38, 12.19], [9.81, 6.02, 4.65], [0.26, 6.08, 0.02], [11.07, 2.27, 5.6], [0.52, 14.35, 6.71], [11.82, 4.22, 8.86], [12.23, 12.14, 2.39], [0.59, 7.96, 11.11], [8.98, 13.31, 7.15], [10.82, 6.7, 0.71], [3.83, 1.12, 4.7], [4.12, 0.58, 12.44], [8.46, 6.05, 7.83], [10.21, 12.57, 5.34], [6.51, 0.71, 11.73], [7.85, 12.81, 11.25], [6.71, 4.01, 5.07], [12.46, 3.19, 14.5], [8.97, 12.87, 1.64], [0.16, 1.46, 8.42], [7.68, 0.76, 4.18], [1.94, 12.31, 10.61], [12.32, 0.87, 4.17], [3.34, 10.18, 3.58], [6.56, 11.6, 4.77], [8.82, 4.11, 13.08], [12.48, 11.2, 7.39], [9.21, 10.9, 10.44], [3.46, 13.76, 7.5], [0.68, 8.2, 7.07], [6.13, 7.83, 4.84], [11.73, 6.41, 12.09], [13.66, 0.07, 9.97], [9.18, 9.44, 6.9], [9.57, 9.27, 3.21], [13.75, 9.37, 0.21], [9.74, 0.93, 10.06], [4.96, 13.45, 1.6], [3.57, 6.35, 9.77], [5.7, 13.97, 8.66], [13.11, 4.76, 6.98], [14.11, 11.42, 5.61], [7.02, 6.22, 1.73], [13.98, 11.01, 9.2], [7.48, 1.0, 13.83]], "Te": [[11.74, 6.82, 9.6], [12.83, 6.83, 4.1], [1.48, 11.86, 3.18], [8.8, 2.5, 8.29], [6.03, 6.42, 7.0], [4.12, 11.98, 11.95], [3.12, 9.38, 0.03], [14.52, 3.78, 10.99], [5.17, 3.53, 8.65], [8.32, 5.02, 10.24], [3.63, 6.31, 12.35], [0.1, 6.31, 8.56], [11.47, 13.96, 8.8], [4.87, 8.36, 8.76], [7.88, 11.06, 8.29], [2.02, 6.44, 5.35], [0.22, 1.23, 4.63], [6.33, 1.39, 7.14], [13.72, 10.21, 3.18], [13.02, 9.37, 10.92], [10.84, 14.27, 13.11], [1.83, 4.05, 0.03]]}}, "density": {"method": "The volume that VASP's r²SCAN+rVV10 gave after the learned potential's quench.", "known_error": "It was about 4% under the measured density in 32 chalcogenide glasses and films.", "g_per_cm3": 4.76}, "thermal_conductivity": {"method": "Calculated by the harmonic theory of Allen and Feldman, in r²SCAN+rVV10 without spin, by our plane-wave PAW DFT code. That relaxed the cell's atoms again at its volume, to 0.003 eV/Å, and found its force constants by perturbation theory, at 420 eV and Γ. They were interpolated to 4×4×4 wavevectors. The long-ranged forces of the Born charges are left out in this cell, where the filled and empty levels at that k-point, which may be a defect's, lie within 0.5 eV, and the levels there are smeared by 0.05 eV. A mode's diffusivity sums its couplings to the others by the heat flux, and we gave that sum's delta function a Gaussian's standard deviation of 0.33 meV, which is four spacings of the lower half of the modes. The modes have Bose–Einstein statistics, and the structure is frozen at every temperature. Anharmonicity, the long free paths of sound waves, any electrons' heat and a film's interfaces are left out.", "known_error": "It usually reads low, and it failed its check on changes. For about 35 chalcogenide glasses and films at room temperature, it gave a median of about 0.75 of the measured value, and 0.6 to 1.15 for eight in ten. Most bulk selenides read about 0.7, as did Ge₂Sb₂Te₅, the best-measured film, while one laboratory's films and two Te-rich glasses mostly read high. It followed the changes among bulk Ge–Ga–Se glasses, but among like tellurides it did worse than assuming none. Other temperatures are unchecked, and many such glasses soften or crystallise below 600 K.", "at_300_k_w_per_m_k": 0.157, "along_x_y_and_z_at_300_k_w_per_m_k": [0.146, 0.161, 0.162], "by_temperature_w_per_m_k": {"100 K": 0.144, "150 K": 0.151, "200 K": 0.154, "250 K": 0.156, "300 K": 0.157, "400 K": 0.157, "500 K": 0.158, "600 K": 0.158}}, "run_times": ["r²SCAN+rVV10 relaxation, perturbation theory and Allen–Feldman sums in our DFT code (100 atoms): 4,023 s on 16 vCPUs (AMD EPYC)."]}